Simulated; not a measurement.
{"material": "Be on AlGaAs₂(001)", "family": "semiconductors under one contact", "design": {"semiconductor": "AlGaAs2", "face": "(001)", "contact": "Be"}, "name": "Be on AlGaAs₂(001)", "semiconductor": "AlGaAs2", "semiconductor_face": "(001)", "contact": "Be", "contact_structure": "hcp", "contact_space_group": "P6_3/mmc", "spin": "none, so any magnetic order is left out", "terminating_element": null, "segregated_element": null, "method": "Periodic cells of alternating semiconductor and contact, each with two interfaces and its own orientation of the contact, which takes the strain. The learned potential PET-MAD chose each cell's endings and arrangement. Our DFT code then relaxed all but the semiconductor's middle in r²SCAN (PAW, 480 eV). A barrier joins r²SCAN's Fermi level to the bulk's HSE06 band edges through the electrostatic potential in that middle, with spin–orbit coupling in the valence edge. It and the interface energy are means of the cell's two interfaces. The interface energy is against the bulk semiconductor and the strained contact, whose strain energy is the learned potential's, at the chemical potentials given, which are in the middle of any range that is left free, and against the pure element for any added atoms. That with no reservoir has each cell at the potentials that favour it least, of those that the two crystals allow with the difference between the two mixed elements held as given. A relaxation has settled once its forces are under 0.12 eV/Å and the next step promises under 0.03 eV, or once they are under 0.35 eV/Å and two steps have gained under 0.03 eV.", "check_against_measurements": {"summary": "The calculated electron barriers were compared with 84 published values, for cleanly laid metals and a few silicides on 16 semiconductors, and their difference between two semiconductors under one contact was 0.42 eV off (root mean square), or 0.38 eV without two partly finished cases. Diamond, SiC, GaN and ZnO were then set aside, as their barriers had been 0.6 to 1.2 eV off in separate checks of changing the contact, and on the other eleven it was 0.30 eV off, against 0.58 eV for predicting none, with barriers that were 0.16 eV too low on average, and nearly 0.4 eV on ZnS, ZnTe and CdTe. The difference between two contacts on one III–V crystal was worse than predicting none, and so was that between two nitrides or other such compounds on Si or Ge. On Ge, counting a later comparison, six of the seven contacts that were calculated under 0.35 eV measure 0.49 to 0.60. The ordered alloys, InAs, GaSb, AlSb, AlP, BP, BAs, BeTe, CdSe, the polar faces of CdS, compound contacts on any of these but Si and Ge, hole barriers, interface energies and the effect of changing the face are unchecked.", "properties": {"electron barrier": {"bar": "missed, with an error in a change of 0.42 eV, against a bar of 0.40 and 1.50 for predicting no change, once two partly finished cases are counted", "least_change_taken_as_resolved": "0.45 eV"}}, "failed": {"a barrier's change between two contacts on one III–V crystal": "an error in a change of 0.22 eV, against a bar of 0.40 and 0.17 for predicting no change", "a barrier's change between two nitrides or other such compounds on Si or Ge": "an error in a change of 0.36 eV, against a bar of 0.40 and 0.26 for predicting no change"}}, "notes": ["arsenic's chemical potential is against its layers as r²SCAN relaxed them, which lie much further apart than in grey arsenic", "every interface is clean and at 0 K; the search lets the outer 3 to 4 Å of each crystal mix, which for a reactive metal can take up most or all of the contact, as that may be only 11 Å thick", "the search is short and can miss the lowest arrangement, and the barriers have no image lowering or band bending", "the k-mesh is shifted to leave out the zone's centre, so states at a band's very edge aren't sampled; a negative barrier means that the Fermi level lies in the band, and its size is rough", "VASP supplied the band edges' small steps from the k-mesh to the true extrema, and the spin–orbit shift", "the two mixed elements' chemical potentials differ as the energies of formation of AlAs and GaAs do, or as nearly as the contact allows", "AlGaAs₂ is an ordered crystal, which stands for the alloy with equal parts", "a parent compound's calculated gap is 0.2 to 0.4 eV too narrow, so this crystal's is probably narrower than the real alloy's"], "caution": "Some of these results are doubtful; see the notes after them.", "electron_barrier_eV": 0.8, "hole_barrier_eV": 0.94, "hse06_band_gap_eV": 1.74, "interface_energy_J_per_m2": 1.61, "interface_energy_with_no_reservoir_J_per_m2": 1.81, "values_are": "means over the cells", "cells_without_a_result": 0, "barrier_standard_error_eV": 0.08, "barrier_standard_error_is": "from the 0.14 eV by which such a contact's cells usually scatter", "chemical_potentials_against_the_elements_eV": {"Al": -0.79, "Ga": -0.45, "As": -0.45, "Be": 0.0}, "cells": [{"contact_face": "(10-11)", "contact_strains_percent": [1.3, -1.3], "area_angstrom2": 64.5, "formula": "Al16As35Be115Ga16", "electron_barrier_eV": 0.92, "hole_barrier_eV": 0.82, "interface_energy_J_per_m2": 1.76, "rough_electron_barriers_at_the_semiconductors_upper_and_lower_faces_from_the_field_in_its_middle_eV": [1.01, 0.83], "k_mesh": [4, 4, 1], "largest_force_eV_per_angstrom": 0.057, "relaxation_settled": true, "thickest_mixed_layer_angstrom": 1.5, "contact_atoms": 115, "contact_atoms_over_3.6_angstrom_from_the_semiconductors": 78, "structure_from_the_learned_potential": {"lattice_angstrom": [[-8.029, 0.0, 0.0], [-4.015, -8.029, 0.0], [-1.428, 1.743, 38.445]], "species": ["Be", "Be", "Be", "Be", "Be", "Be", "Be", "Be", "Be", "Be", "Be", "Be", "Be", "Be", "Be", "Be", "Be", "Be", "Be", "Be", "Be", "Be", "Be", "Be", "Be", "Be", "Be", "Be", "Be", "Be", "As", "As", "As", "As", "Al", "Al", "Al", "Al", "As", "As", "As", "As", "Ga", "Ga", "Ga", "Ga", "As", "As", "As", "As", "Al", "Al", "Al", "Al", "As", "As", "As", "As", "Ga", "Ga", "Ga", "Ga", "As", "As", "As", "As", "Al", "Al", "Al", "Al", "As", "As", "As", "As", "Ga", "Ga", "Ga", "Ga", "As", "As", "As", "As", "Al", "Al", "Al", "Al", "As", "As", "As", "As", "Ga", "Ga", "Ga", "Be", "Ga", "As", "As", "As", "Be", "Be", "Be", "Be", "Be", "Be", "Be", "Be", "Be", "Be", "Be", "Be", "Be", "Be", "Be", "Be", "Be", "Be", "Be", "Be", "Be", "Be", "Be", "Be", "Be", "Be", "Be", "Be", "Be", "Be", "Be", "Be", "Be", "Be", "Be", "Be", "Be", "Be", "Be", "Be", "Be", "Be", "Be", "Be", "Be", "Be", "Be", "Be", "Be", "Be", "Be", "Be", "Be", "Be", "Be", "Be", "Be", "Be", "Be", "Be", "Be", "Be", "Be", "Be", "Be", "Be", "Be", "Be", "Be", "Be", "Be", "Be", "Be", "Be", "Be", "Be", "Be", "Be", "Be", "Be", "Be", "Be", "Be", "Be"], "cartesian_positions_angstrom": [[-4.21, -2.005, -15.366], [-4.215, -6.626, -15.307], [-8.229, -5.411, -15.303], [-4.216, -4.303, -15.308], [-8.23, -7.733, -15.304], [-8.221, -3.176, -15.267], [-8.221, -0.831, -15.267], [-10.085, -4.303, -14.993], [-6.071, -7.734, -14.993], [-6.048, -3.156, -14.952], [-6.048, -0.853, -14.951], [-2.051, -2.004, -14.94], [-10.071, -6.586, -14.931], [-6.055, -5.453, -14.931], [-7.361, -6.57, -13.612], [-3.348, -5.467, -13.618], [-7.312, -2.004, -13.597], [-3.298, -3.186, -13.609], [-3.298, -0.823, -13.607], [-7.271, -4.29, -13.438], [-11.286, -7.745, -13.437], [-5.042, -2.005, -13.357], [-5.128, -4.343, -13.282], [-9.141, -7.696, -13.281], [-5.157, -6.665, -13.26], [-9.174, -5.373, -13.259], [-1.097, -0.89, -13.259], [-9.125, -3.118, -13.256], [-4.266, -3.184, -11.671], [-4.267, -0.825, -11.67], [-2.171, -3.952, -11.428], [-2.17, -0.05, -11.433], [-6.256, -4.154, -11.335], [-10.271, -7.882, -11.336], [-5.952, -2.003, -10.083], [-1.876, -2.001, -9.905], [-10.098, -5.94, -9.905], [-6.084, -6.094, -9.903], [-3.964, -2.003, -8.555], [-7.903, -2.003, -8.535], [-8.083, -6.044, -8.507], [-4.067, -5.994, -8.508], [-8.012, -4.009, -7.103], [-8.014, 0.002, -7.102], [-4.031, -3.989, -7.083], [-4.032, -0.019, -7.082], [-2.002, -4.011, -5.683], [-6.025, -4.011, -5.66], [-10.041, -8.032, -5.66], [-6.017, -8.032, -5.682], [-10.037, -6.022, -4.256], [-6.022, -6.022, -4.256], [-6.022, -2.007, -4.256], [-2.007, -2.007, -4.256], [-8.029, -6.022, -2.844], [-4.015, -6.022, -2.844], [-4.015, -2.007, -2.844], [-8.029, -2.007, -2.844], [-8.029, -4.015, -1.422], [-4.015, -4.015, -1.422], [-4.015, 0.0, -1.422], [0.0, 0.0, -1.422], [-2.007, -4.015, 0.0], [-6.022, -4.015, 0.0], [-10.037, -8.029, 0.0], [-6.022, -8.029, 0.0], [-10.037, -6.022, 1.411], [-6.022, -6.022, 1.411], [-6.022, -2.007, 1.411], [-2.007, -2.007, 1.411], [-8.029, -6.022, 2.822], [-4.015, -6.022, 2.822], [-4.015, -2.007, 2.822], [-8.029, -2.007, 2.822], [-8.029, -4.015, 4.245], [-4.015, -4.015, 4.245], [-4.015, 0.0, 4.245], [0.0, 0.0, 4.245], [-2.003, -3.991, 5.67], [-6.026, -4.026, 5.695], [-10.033, -8.053, 5.652], [-6.026, -8.033, 5.684], [-9.971, -6.029, 7.004], [-5.99, -2.007, 7.093], [-6.051, -6.039, 7.11], [-2.059, -2.0, 7.114], [-3.933, -6.02, 8.39], [-8.032, -2.005, 8.478], [-8.076, -6.192, 8.554], [-4.042, -1.873, 8.607], [-4.005, -4.022, 9.786], [-8.062, -4.072, 9.781], [-4.05, -7.991, 9.853], [-4.185, -0.011, 9.868], [-6.054, -7.423, 11.116], [-6.061, -4.64, 11.213], [-5.986, -0.184, 11.288], [-2.019, -3.8, 11.323], [-7.163, -1.409, 12.851], [-3.141, -2.51, 12.854], [-7.148, -6.008, 12.864], [-11.207, -7.124, 12.869], [-3.17, -0.24, 12.896], [-7.171, -3.657, 12.906], [-3.141, -4.892, 12.929], [-9.011, -2.525, 13.078], [-5.005, -1.409, 13.08], [-9.05, -7.115, 13.117], [-5.018, -3.716, 13.122], [-9.033, -4.847, 13.151], [-4.959, -6.016, 13.188], [-0.999, -0.241, 13.211], [-6.23, -2.55, 14.556], [-2.224, -1.405, 14.565], [-10.256, -5.995, 14.587], [-6.237, -4.848, 14.611], [-6.238, -7.129, 14.616], [-2.224, -3.686, 14.621], [-6.247, -0.268, 14.62], [-4.088, -0.249, 14.862], [-8.098, -3.699, 14.882], [-8.081, -5.992, 14.888], [-4.078, -4.833, 14.898], [-4.062, -2.558, 14.889], [-8.081, -1.397, 14.898], [-4.068, -7.161, 14.925], [-5.317, -1.402, 16.302], [-1.307, -0.263, 16.314], [-9.335, -7.144, 16.304], [-5.315, -3.694, 16.311], [-1.307, -2.556, 16.316], [-5.324, -5.99, 16.324], [-9.331, -4.846, 16.312], [-3.148, -1.398, 16.608], [-7.166, -0.258, 16.625], [-7.165, -7.14, 16.623], [-3.15, -3.698, 16.624], [-7.162, -2.553, 16.602], [-3.145, -5.993, 16.619], [-7.162, -4.845, 16.62], [-4.39, -2.547, 18.017], [-8.405, -1.41, 18.023], [-4.391, -0.258, 18.029], [-4.39, -4.847, 18.028], [-8.404, -3.698, 18.028], [-4.391, -7.139, 18.029], [-8.406, -5.994, 18.021], [-2.221, -2.55, 18.332], [-6.236, -1.407, 18.327], [-2.222, -0.26, 18.338], [-10.25, -4.846, 18.337], [-6.236, -3.697, 18.331], [-10.252, -7.14, 18.33], [-6.236, -5.993, 18.339], [-3.466, -3.699, 19.738], [-7.479, -2.552, 19.741], [-3.464, -1.407, 19.742], [-3.465, -5.996, 19.742], [-7.48, -4.846, 19.739], [-7.478, -0.26, 19.739], [-7.478, -7.14, 19.743], [-9.323, -3.695, 20.057], [-5.31, -2.554, 20.038], [-1.291, -1.405, 20.05], [-9.324, -5.993, 20.04], [-5.308, -4.852, 20.058], [-5.308, -0.259, 20.05], [-5.306, -7.143, 20.054], [-2.548, -4.848, 21.442], [-6.563, -3.701, 21.441], [-2.534, -2.546, 21.456], [-10.572, -7.132, 21.441], [-6.549, -6.004, 21.456], [-6.557, -1.417, 21.44], [-2.542, -0.261, 21.448], [-8.398, -4.841, 21.768], [-4.383, -3.709, 21.768], [-8.398, -2.547, 21.754], [-8.397, -7.134, 21.752], [-4.382, -6.002, 21.755], [-4.382, -1.415, 21.752], [-0.361, -0.261, 21.795]]}, "structure_relaxed_in_r2scan": {"lattice_angstrom": [[-8.029, 0.0, 0.0], [-4.015, -8.029, 0.0], [-1.464, 1.736, 38.394]], "species": ["Be", "Be", "Be", "Be", "Be", "Be", "Be", "Be", "Be", "Be", "Be", "Be", "Be", "Be", "Be", "Be", "Be", "Be", "Be", "Be", "Be", "Be", "Be", "Be", "Be", "Be", "Be", "Be", "Be", "Be", "As", "As", "As", "As", "Al", "Al", "Al", "Al", "As", "As", "As", "As", "Ga", "Ga", "Ga", "Ga", "As", "As", "As", "As", "Al", "Al", "Al", "Al", "As", "As", "As", "As", "Ga", "Ga", "Ga", "Ga", "As", "As", "As", "As", "Al", "Al", "Al", "Al", "As", "As", "As", "As", "Ga", "Ga", "Ga", "Ga", "As", "As", "As", "As", "Al", "Al", "Al", "Al", "As", "As", "As", "As", "Ga", "Ga", "Ga", "Be", "Ga", "As", "As", "As", "Be", "Be", "Be", "Be", "Be", "Be", "Be", "Be", "Be", "Be", "Be", "Be", "Be", "Be", "Be", "Be", "Be", "Be", "Be", "Be", "Be", "Be", "Be", "Be", "Be", "Be", "Be", "Be", "Be", "Be", "Be", "Be", "Be", "Be", "Be", "Be", "Be", "Be", "Be", "Be", "Be", "Be", "Be", "Be", "Be", "Be", "Be", "Be", "Be", "Be", "Be", "Be", "Be", "Be", "Be", "Be", "Be", "Be", "Be", "Be", "Be", "Be", "Be", "Be", "Be", "Be", "Be", "Be", "Be", "Be", "Be", "Be", "Be", "Be", "Be", "Be", "Be", "Be", "Be", "Be", "Be", "Be", "Be", "Be"], "cartesian_positions_angstrom": [[-4.193, -2.006, -15.351], [-4.192, -6.617, -15.307], [-8.206, -5.401, -15.3], [-4.194, -4.3, -15.297], [-8.212, -7.735, -15.296], [-8.214, -3.186, -15.251], [-8.211, -0.815, -15.246], [-10.066, -4.303, -14.965], [-6.048, -7.732, -14.97], [-6.02, -3.162, -14.934], [-6.021, -0.848, -14.927], [-2.026, -2.004, -14.915], [-10.045, -6.585, -14.913], [-6.029, -5.446, -14.908], [-7.349, -6.559, -13.626], [-3.338, -5.474, -13.623], [-7.298, -1.998, -13.627], [-3.29, -3.177, -13.619], [-3.287, -0.829, -13.619], [-7.259, -4.282, -13.478], [-11.277, -7.74, -13.486], [-5.021, -2.006, -13.373], [-5.112, -4.348, -13.267], [-9.121, -7.692, -13.269], [-5.115, -6.65, -13.291], [-9.131, -5.39, -13.284], [-1.081, -0.892, -13.263], [-9.106, -3.122, -13.26], [-4.282, -3.154, -11.687], [-4.281, -0.872, -11.677], [-2.186, -3.954, -11.45], [-2.191, -0.065, -11.451], [-6.306, -4.126, -11.352], [-10.311, -7.912, -11.357], [-5.955, -2.01, -10.094], [-1.93, -2.008, -9.92], [-10.106, -5.955, -9.942], [-6.095, -6.086, -9.947], [-3.994, -2.006, -8.515], [-7.934, -2.003, -8.544], [-8.09, -6.044, -8.519], [-4.077, -5.996, -8.523], [-8.025, -4.011, -7.111], [-8.029, 0.002, -7.111], [-4.039, -3.998, -7.076], [-4.04, -0.015, -7.076], [-2.007, -4.017, -5.683], [-6.038, -4.015, -5.661], [-10.055, -8.028, -5.663], [-6.023, -8.026, -5.681], [-10.037, -6.022, -4.256], [-6.022, -6.022, -4.256], [-6.022, -2.007, -4.256], [-2.007, -2.007, -4.256], [-8.029, -6.022, -2.844], [-4.015, -6.022, -2.844], [-4.015, -2.007, -2.844], [-8.029, -2.007, -2.844], [-8.029, -4.015, -1.422], [-4.015, -4.015, -1.422], [-4.015, 0.0, -1.422], [0.0, 0.0, -1.422], [-2.007, -4.015, 0.0], [-6.022, -4.015, 0.0], [-10.037, -8.029, 0.0], [-6.022, -8.029, 0.0], [-10.037, -6.022, 1.411], [-6.022, -6.022, 1.411], [-6.022, -2.007, 1.411], [-2.007, -2.007, 1.411], [-8.029, -6.022, 2.822], [-4.015, -6.022, 2.822], [-4.015, -2.007, 2.822], [-8.029, -2.007, 2.822], [-8.029, -4.015, 4.245], [-4.015, -4.015, 4.245], [-4.015, 0.0, 4.245], [0.0, 0.0, 4.245], [-2.006, -3.988, 5.656], [-6.029, -4.019, 5.687], [-10.038, -8.052, 5.645], [-6.03, -8.039, 5.674], [-9.995, -6.024, 7.004], [-6.003, -2.003, 7.108], [-6.072, -6.038, 7.104], [-2.064, -2.005, 7.121], [-3.963, -6.03, 8.38], [-8.045, -1.999, 8.492], [-8.099, -6.186, 8.53], [-4.047, -1.88, 8.606], [-3.996, -4.032, 9.782], [-8.061, -4.083, 9.789], [-4.066, -7.981, 9.894], [-4.138, 0.004, 9.874], [-6.099, -7.422, 11.142], [-6.063, -4.67, 11.231], [-5.984, -0.2, 11.296], [-2.032, -3.803, 11.345], [-7.143, -1.428, 12.875], [-3.126, -2.501, 12.886], [-7.148, -6.016, 12.904], [-11.182, -7.142, 12.905], [-3.157, -0.26, 12.949], [-7.163, -3.666, 12.944], [-3.132, -4.891, 12.968], [-8.984, -2.525, 13.118], [-4.984, -1.413, 13.114], [-9.03, -7.125, 13.153], [-4.996, -3.718, 13.176], [-9.015, -4.855, 13.193], [-4.949, -6.039, 13.204], [-0.988, -0.238, 13.219], [-6.217, -2.546, 14.561], [-2.204, -1.404, 14.578], [-10.241, -6.002, 14.583], [-6.224, -4.847, 14.63], [-6.22, -7.14, 14.625], [-2.211, -3.688, 14.62], [-6.223, -0.266, 14.623], [-4.076, -0.244, 14.885], [-8.083, -3.699, 14.888], [-8.064, -5.997, 14.895], [-4.06, -4.834, 14.911], [-4.039, -2.565, 14.902], [-8.058, -1.375, 14.898], [-4.059, -7.159, 14.926], [-5.308, -1.397, 16.293], [-1.292, -0.26, 16.323], [-9.321, -7.147, 16.301], [-5.306, -3.695, 16.299], [-1.298, -2.549, 16.299], [-5.309, -5.991, 16.319], [-9.324, -4.832, 16.303], [-3.124, -1.395, 16.605], [-7.153, -0.252, 16.616], [-7.147, -7.138, 16.614], [-3.134, -3.697, 16.619], [-7.142, -2.55, 16.596], [-3.126, -5.996, 16.613], [-7.147, -4.84, 16.618], [-4.391, -2.546, 17.999], [-8.402, -1.399, 18.01], [-4.382, -0.254, 18.019], [-4.387, -4.842, 18.017], [-8.399, -3.698, 18.015], [-4.384, -7.144, 18.022], [-8.406, -5.993, 18.001], [-2.218, -2.558, 18.321], [-6.227, -1.405, 18.314], [-2.212, -0.257, 18.343], [-10.244, -4.846, 18.332], [-6.229, -3.697, 18.327], [-10.247, -7.143, 18.32], [-6.228, -5.994, 18.328], [-3.464, -3.699, 19.722], [-7.484, -2.55, 19.718], [-3.465, -1.401, 19.721], [-3.466, -5.999, 19.722], [-7.481, -4.836, 19.721], [-7.475, -0.259, 19.721], [-7.478, -7.139, 19.729], [-9.324, -3.695, 20.036], [-5.316, -2.556, 20.022], [-1.29, -1.41, 20.045], [-9.326, -5.999, 20.031], [-5.308, -4.857, 20.046], [-5.309, -0.263, 20.037], [-5.307, -7.147, 20.053], [-2.559, -4.849, 21.425], [-6.573, -3.705, 21.426], [-2.547, -2.555, 21.432], [-10.587, -7.146, 21.422], [-6.565, -6.003, 21.429], [-6.571, -1.413, 21.416], [-2.558, -0.263, 21.434], [-8.41, -4.848, 21.751], [-4.392, -3.71, 21.749], [-8.411, -2.553, 21.731], [-8.406, -7.146, 21.735], [-4.391, -6.008, 21.738], [-4.392, -1.419, 21.731], [-0.37, -0.266, 21.795]]}}, {"contact_face": "(0001)", "contact_strains_percent": [0.3, -3.5], "area_angstrom2": 64.5, "formula": "Al16As32Be135Ga20", "electron_barrier_eV": 0.74, "hole_barrier_eV": 1.0, "interface_energy_J_per_m2": 1.51, "k_mesh": [4, 4, 1], "largest_force_eV_per_angstrom": 0.035, "relaxation_settled": true, "thickest_mixed_layer_angstrom": 0.0, "contact_atoms": 135, "contact_atoms_over_3.6_angstrom_from_the_semiconductors": 105, "structure_from_the_learned_potential": {"lattice_angstrom": [[8.029, 0.0, 0.0], [0.0, 8.029, 0.0], [1.551, 3.763, 41.172]], "species": ["Be", "Be", "Be", "Be", "Be", "Be", "Be", "Be", "Be", "Be", "Be", "Be", "Be", "Be", "Be", "Be", "Be", "Be", "Be", "Be", "Be", "Be", "Be", "Be", "Be", "Be", "Be", "Be", "Be", "Be", "Ga", "Ga", "Ga", "Ga", "As", "As", "As", "As", "Al", "Al", "Al", "Al", "As", "As", "As", "As", "Ga", "Ga", "Ga", "Ga", "As", "As", "As", "As", "Al", "Al", "Al", "Al", "As", "As", "As", "As", "Ga", "Ga", "Ga", "Ga", "As", "As", "As", "As", "Al", "Al", "Al", "Al", "As", "As", "As", "As", "Ga", "Ga", "Ga", "Ga", "As", "As", "As", "As", "Al", "Al", "Al", "Al", "As", "As", "As", "As", "Ga", "Ga", "Ga", "Ga", "Be", "Be", "Be", "Be", "Be", "Be", "Be", "Be", "Be", "Be", "Be", "Be", "Be", "Be", "Be", "Be", "Be", "Be", "Be", "Be", "Be", "Be", "Be", "Be", "Be", "Be", "Be", "Be", "Be", "Be", "Be", "Be", "Be", "Be", "Be", "Be", "Be", "Be", "Be", "Be", "Be", "Be", "Be", "Be", "Be", "Be", "Be", "Be", "Be", "Be", "Be", "Be", "Be", "Be", "Be", "Be", "Be", "Be", "Be", "Be", "Be", "Be", "Be", "Be", "Be", "Be", "Be", "Be", "Be", "Be", "Be", "Be", "Be", "Be", "Be", "Be", "Be", "Be", "Be", "Be", "Be", "Be", "Be", "Be", "Be", "Be", "Be", "Be", "Be", "Be", "Be", "Be", "Be", "Be", "Be", "Be", "Be", "Be", "Be", "Be", "Be", "Be", "Be", "Be", "Be"], "cartesian_positions_angstrom": [[2.533, 3.006, -16.66], [1.471, 6.763, -16.658], [5.768, 7.835, -16.654], [7.894, 0.347, -16.652], [4.677, 3.563, -16.651], [6.819, 4.088, -16.646], [7.349, 6.232, -16.648], [6.279, 1.954, -16.646], [3.609, 7.299, -16.642], [0.932, 4.626, -16.64], [3.07, 5.169, -16.639], [2.009, 0.872, -16.631], [5.208, 5.706, -16.629], [4.136, 1.427, -16.628], [0.382, 2.486, -16.621], [4.558, 0.194, -14.905], [3.422, 3.916, -14.901], [0.251, 7.128, -14.868], [1.306, 3.386, -14.857], [7.721, 5.012, -14.848], [6.67, 0.727, -14.849], [5.583, 4.478, -14.848], [2.388, 7.661, -14.835], [6.138, 6.612, -14.817], [1.834, 5.541, -14.817], [0.785, 1.255, -14.796], [7.188, 2.864, -14.794], [5.05, 2.338, -14.778], [2.921, 1.776, -14.767], [3.988, 6.064, -14.689], [4.224, 4.095, -12.813], [0.193, 3.98, -12.811], [3.816, 7.936, -12.806], [7.846, 0.081, -12.808], [2.168, 4.017, -11.367], [5.868, 0.011, -11.361], [1.85, 8.028, -11.351], [6.184, 4.031, -11.354], [2.019, 2.013, -9.925], [6.014, 2.018, -9.922], [1.996, 6.017, -9.918], [6.035, 6.041, -9.914], [0.003, 2.012, -8.538], [4.014, 6.026, -8.534], [4.015, 2.014, -8.52], [8.032, 6.024, -8.513], [4.033, 8.031, -7.089], [8.014, 4.012, -7.086], [4.002, 4.024, -7.087], [0.018, 8.039, -7.088], [6.038, 0.0, -5.671], [6.01, 4.014, -5.668], [2.024, 0.0, -5.671], [1.996, 4.015, -5.671], [6.022, 6.022, -4.256], [6.022, 2.007, -4.256], [2.007, 6.022, -4.256], [2.007, 2.007, -4.256], [0.0, 6.022, -2.844], [0.0, 2.007, -2.844], [4.015, 6.022, -2.844], [4.015, 2.007, -2.844], [0.0, 0.0, -1.422], [0.0, 4.015, -1.422], [4.015, 0.0, -1.422], [4.015, 4.015, -1.422], [6.022, 0.0, 0.0], [6.022, 4.015, 0.0], [2.007, 0.0, 0.0], [2.007, 4.015, 0.0], [6.022, 6.022, 1.411], [6.022, 2.007, 1.411], [2.007, 6.022, 1.411], [2.007, 2.007, 1.411], [0.0, 6.022, 2.822], [0.0, 2.007, 2.822], [4.015, 6.022, 2.822], [4.015, 2.007, 2.822], [0.0, 0.0, 4.245], [0.0, 4.015, 4.245], [4.015, 0.0, 4.245], [4.015, 4.015, 4.245], [6.022, -0.004, 5.674], [6.023, 4.01, 5.69], [2.009, -0.006, 5.69], [2.009, 4.009, 5.677], [2.013, 6.008, 7.078], [6.034, 6.027, 7.074], [6.012, 1.993, 7.076], [2.009, 2.009, 7.079], [4.024, 6.161, 8.514], [8.026, 1.837, 8.506], [0.006, 5.856, 8.519], [4.012, 2.146, 8.526], [3.965, 0.168, 9.965], [7.934, 3.802, 9.958], [4.095, 4.199, 9.971], [0.068, 7.832, 9.963], [6.062, 3.964, 11.836], [1.777, 2.896, 11.921], [1.257, 0.759, 11.946], [2.34, 5.024, 11.932], [2.865, 7.161, 11.95], [6.615, 6.113, 11.973], [5.544, 1.808, 11.973], [5.013, 7.698, 12.002], [7.662, 2.362, 11.989], [4.48, 5.559, 12.002], [0.729, 6.645, 12.003], [3.389, 1.281, 12.012], [7.131, 0.226, 12.026], [0.198, 4.531, 12.06], [3.915, 3.398, 12.06], [2.488, 0.355, 13.779], [1.429, 4.109, 13.787], [0.872, 1.981, 13.786], [5.708, 5.181, 13.786], [4.628, 0.905, 13.798], [5.171, 3.043, 13.795], [4.089, 6.792, 13.803], [6.233, 7.322, 13.806], [7.3, 3.582, 13.8], [1.955, 6.252, 13.803], [7.836, 5.74, 13.81], [3.564, 4.65, 13.81], [0.349, 7.866, 13.811], [3.006, 2.505, 13.817], [6.765, 1.444, 13.814], [2.868, 7.17, 15.59], [0.727, 6.638, 15.599], [6.616, 6.099, 15.602], [4.478, 5.564, 15.597], [3.406, 1.279, 15.597], [1.266, 0.75, 15.588], [7.151, 0.212, 15.599], [5.008, 7.706, 15.598], [3.938, 3.421, 15.6], [1.793, 2.89, 15.595], [7.685, 2.354, 15.596], [5.544, 1.817, 15.601], [2.338, 5.028, 15.594], [0.195, 4.495, 15.599], [6.08, 3.959, 15.58], [4.09, 6.786, 17.38], [1.949, 6.252, 17.38], [7.838, 5.717, 17.384], [5.697, 5.18, 17.379], [4.626, 0.899, 17.383], [2.484, 0.363, 17.377], [0.343, 7.858, 17.382], [6.231, 7.323, 17.382], [5.16, 3.041, 17.379], [3.019, 2.504, 17.382], [0.878, 1.97, 17.378], [6.767, 1.434, 17.384], [3.556, 4.645, 17.383], [1.414, 4.111, 17.379], [7.302, 3.576, 17.378], [2.867, 7.168, 19.164], [0.726, 6.633, 19.166], [6.615, 6.097, 19.166], [4.474, 5.562, 19.165], [3.403, 1.279, 19.164], [1.262, 0.744, 19.163], [7.15, 0.209, 19.165], [5.008, 7.703, 19.164], [3.938, 3.421, 19.165], [1.797, 2.886, 19.164], [7.685, 2.351, 19.164], [5.544, 1.815, 19.167], [2.333, 5.027, 19.165], [0.191, 4.491, 19.164], [6.079, 3.956, 19.162], [4.089, 6.784, 20.947], [1.947, 6.249, 20.952], [7.836, 5.714, 20.95], [5.695, 5.179, 20.95], [4.625, 0.896, 20.951], [2.483, 0.362, 20.946], [0.341, 7.855, 20.949], [6.229, 7.32, 20.947], [5.16, 3.037, 20.95], [3.018, 2.503, 20.946], [0.877, 1.966, 20.947], [6.764, 1.432, 20.951], [3.554, 4.643, 20.951], [1.413, 4.108, 20.947], [7.301, 3.574, 20.946], [2.863, 7.168, 22.732], [0.725, 6.63, 22.739], [6.612, 6.099, 22.736], [4.474, 5.555, 22.734], [3.401, 1.276, 22.728], [1.261, 0.741, 22.731], [7.148, 0.21, 22.732], [5.006, 7.7, 22.73], [3.938, 3.418, 22.733], [1.795, 2.884, 22.73], [7.682, 2.348, 22.727], [5.542, 1.813, 22.748], [2.334, 5.027, 22.74], [0.193, 4.489, 22.73], [6.079, 3.957, 22.731]]}, "structure_relaxed_in_r2scan": {"lattice_angstrom": [[8.029, 0.0, 0.0], [0.0, 8.029, 0.0], [1.553, 3.772, 41.152]], "species": ["Be", "Be", "Be", "Be", "Be", "Be", "Be", "Be", "Be", "Be", "Be", "Be", "Be", "Be", "Be", "Be", "Be", "Be", "Be", "Be", "Be", "Be", "Be", "Be", "Be", "Be", "Be", "Be", "Be", "Be", "Ga", "Ga", "Ga", "Ga", "As", "As", "As", "As", "Al", "Al", "Al", "Al", "As", "As", "As", "As", "Ga", "Ga", "Ga", "Ga", "As", "As", "As", "As", "Al", "Al", "Al", "Al", "As", "As", "As", "As", "Ga", "Ga", "Ga", "Ga", "As", "As", "As", "As", "Al", "Al", "Al", "Al", "As", "As", "As", "As", "Ga", "Ga", "Ga", "Ga", "As", "As", "As", "As", "Al", "Al", "Al", "Al", "As", "As", "As", "As", "Ga", "Ga", "Ga", "Ga", "Be", "Be", "Be", "Be", "Be", "Be", "Be", "Be", "Be", "Be", "Be", "Be", "Be", "Be", "Be", "Be", "Be", "Be", "Be", "Be", "Be", "Be", "Be", "Be", "Be", "Be", "Be", "Be", "Be", "Be", "Be", "Be", "Be", "Be", "Be", "Be", "Be", "Be", "Be", "Be", "Be", "Be", "Be", "Be", "Be", "Be", "Be", "Be", "Be", "Be", "Be", "Be", "Be", "Be", "Be", "Be", "Be", "Be", "Be", "Be", "Be", "Be", "Be", "Be", "Be", "Be", "Be", "Be", "Be", "Be", "Be", "Be", "Be", "Be", "Be", "Be", "Be", "Be", "Be", "Be", "Be", "Be", "Be", "Be", "Be", "Be", "Be", "Be", "Be", "Be", "Be", "Be", "Be", "Be", "Be", "Be", "Be", "Be", "Be", "Be", "Be", "Be", "Be", "Be", "Be"], "cartesian_positions_angstrom": [[2.534, 3.003, -16.668], [1.474, 6.758, -16.657], [5.768, 7.827, -16.67], [7.893, 0.347, -16.656], [4.684, 3.557, -16.66], [6.823, 4.085, -16.656], [7.346, 6.233, -16.656], [6.278, 1.948, -16.646], [3.608, 7.298, -16.649], [0.934, 4.621, -16.655], [3.072, 5.167, -16.644], [2.008, 0.866, -16.643], [5.207, 5.697, -16.626], [4.132, 1.425, -16.64], [0.384, 2.483, -16.634], [4.561, 0.191, -14.932], [3.43, 3.912, -14.932], [0.255, 7.126, -14.881], [1.314, 3.386, -14.87], [7.728, 5.01, -14.867], [6.662, 0.717, -14.863], [5.598, 4.467, -14.865], [2.382, 7.665, -14.859], [6.138, 6.612, -14.824], [1.838, 5.529, -14.828], [0.789, 1.258, -14.809], [7.19, 2.856, -14.813], [5.05, 2.326, -14.776], [2.92, 1.774, -14.774], [3.992, 6.059, -14.7], [4.175, 4.112, -12.838], [0.143, 3.981, -12.83], [3.851, 7.952, -12.834], [7.878, 0.049, -12.829], [2.131, 4.013, -11.368], [5.895, 0.013, -11.365], [1.881, 8.024, -11.353], [6.143, 4.03, -11.354], [2.015, 2.009, -9.933], [6.012, 2.016, -9.932], [1.997, 6.015, -9.928], [6.031, 6.038, -9.927], [-0.001, 2.011, -8.519], [4.014, 6.025, -8.518], [4.014, 2.011, -8.506], [8.029, 6.025, -8.503], [4.025, 8.029, -7.093], [8.017, 4.014, -7.092], [4.003, 4.021, -7.093], [0.013, 8.036, -7.093], [6.032, 0.001, -5.672], [6.012, 4.014, -5.671], [2.017, 0.002, -5.67], [1.998, 4.015, -5.671], [6.022, 6.022, -4.256], [6.022, 2.007, -4.256], [2.007, 6.022, -4.256], [2.007, 2.007, -4.256], [0.0, 6.022, -2.844], [0.0, 2.007, -2.844], [4.015, 6.022, -2.844], [4.015, 2.007, -2.844], [0.0, 0.0, -1.422], [0.0, 4.015, -1.422], [4.015, 0.0, -1.422], [4.015, 4.015, -1.422], [6.022, 0.0, 0.0], [6.022, 4.015, 0.0], [2.007, 0.0, 0.0], [2.007, 4.015, 0.0], [6.022, 6.022, 1.411], [6.022, 2.007, 1.411], [2.007, 6.022, 1.411], [2.007, 2.007, 1.411], [0.0, 6.022, 2.822], [0.0, 2.007, 2.822], [4.015, 6.022, 2.822], [4.015, 2.007, 2.822], [0.0, 0.0, 4.245], [0.0, 4.015, 4.245], [4.015, 0.0, 4.245], [4.015, 4.015, 4.245], [6.022, -0.005, 5.662], [6.022, 4.009, 5.669], [2.008, -0.006, 5.672], [2.007, 4.009, 5.664], [2.011, 6.009, 7.088], [6.032, 6.022, 7.085], [6.013, 1.994, 7.086], [2.007, 2.006, 7.09], [4.024, 6.131, 8.514], [8.022, 1.869, 8.512], [0.007, 5.884, 8.522], [4.01, 2.12, 8.526], [3.977, 0.132, 9.988], [7.965, 3.837, 9.993], [4.092, 4.162, 10.0], [0.037, 7.863, 9.99], [6.065, 3.965, 11.866], [1.78, 2.892, 11.936], [1.265, 0.763, 11.972], [2.33, 5.026, 11.939], [2.86, 7.162, 11.977], [6.613, 6.109, 11.988], [5.537, 1.813, 11.996], [5.016, 7.701, 12.023], [7.668, 2.356, 12.016], [4.477, 5.57, 12.026], [0.728, 6.636, 12.022], [3.389, 1.285, 12.026], [7.132, 0.227, 12.046], [0.196, 4.532, 12.092], [3.92, 3.404, 12.093], [2.489, 0.355, 13.798], [1.432, 4.103, 13.801], [0.873, 1.981, 13.806], [5.704, 5.18, 13.795], [4.626, 0.906, 13.816], [5.173, 3.043, 13.809], [4.092, 6.796, 13.816], [6.237, 7.317, 13.819], [7.304, 3.58, 13.813], [1.953, 6.248, 13.813], [7.831, 5.741, 13.828], [3.561, 4.656, 13.821], [0.354, 7.864, 13.818], [3.006, 2.505, 13.828], [6.762, 1.445, 13.821], [2.866, 7.169, 15.593], [0.726, 6.636, 15.602], [6.612, 6.099, 15.601], [4.477, 5.566, 15.598], [3.401, 1.28, 15.599], [1.262, 0.753, 15.592], [7.149, 0.214, 15.601], [5.006, 7.708, 15.598], [3.937, 3.422, 15.604], [1.79, 2.887, 15.597], [7.684, 2.352, 15.597], [5.542, 1.82, 15.603], [2.332, 5.031, 15.594], [0.193, 4.497, 15.602], [6.075, 3.962, 15.586], [4.092, 6.789, 17.378], [1.95, 6.251, 17.38], [7.838, 5.719, 17.378], [5.698, 5.184, 17.377], [4.626, 0.902, 17.379], [2.486, 0.366, 17.375], [0.344, 7.858, 17.381], [6.232, 7.323, 17.376], [5.161, 3.041, 17.378], [3.02, 2.505, 17.377], [0.879, 1.972, 17.378], [6.767, 1.436, 17.381], [3.556, 4.647, 17.382], [1.415, 4.111, 17.373], [7.304, 3.577, 17.378], [2.87, 7.17, 19.157], [0.728, 6.637, 19.162], [6.615, 6.101, 19.16], [4.474, 5.566, 19.158], [3.402, 1.283, 19.158], [1.262, 0.749, 19.156], [7.151, 0.214, 19.162], [5.009, 7.706, 19.156], [3.94, 3.424, 19.163], [1.798, 2.888, 19.156], [7.686, 2.354, 19.158], [5.545, 1.819, 19.163], [2.334, 5.031, 19.16], [0.19, 4.495, 19.16], [6.08, 3.96, 19.154], [4.091, 6.787, 20.938], [1.949, 6.251, 20.944], [7.836, 5.718, 20.939], [5.696, 5.183, 20.941], [4.625, 0.899, 20.94], [2.485, 0.365, 20.936], [0.343, 7.858, 20.941], [6.232, 7.324, 20.936], [5.161, 3.04, 20.941], [3.021, 2.504, 20.938], [0.878, 1.97, 20.938], [6.767, 1.436, 20.944], [3.554, 4.646, 20.942], [1.414, 4.11, 20.935], [7.303, 3.576, 20.938], [2.865, 7.168, 22.714], [0.723, 6.633, 22.723], [6.613, 6.099, 22.725], [4.47, 5.558, 22.719], [3.402, 1.278, 22.718], [1.261, 0.743, 22.716], [7.149, 0.214, 22.717], [5.006, 7.702, 22.713], [3.937, 3.421, 22.717], [1.797, 2.886, 22.716], [7.682, 2.35, 22.715], [5.544, 1.813, 22.732], [2.335, 5.028, 22.724], [0.188, 4.492, 22.716], [6.08, 3.959, 22.712]]}}, {"contact_face": "(0001)", "contact_strains_percent": [2.4, -3.3], "area_angstrom2": 96.7, "formula": "Al24As48Be176Ga30", "electron_barrier_eV": 0.74, "hole_barrier_eV": 1.0, "interface_energy_J_per_m2": 1.56, "k_mesh": [4, 2, 1], "largest_force_eV_per_angstrom": 0.038, "relaxation_settled": true, "thickest_mixed_layer_angstrom": 0.0, "contact_atoms": 176, "contact_atoms_over_3.6_angstrom_from_the_semiconductors": 132, "structure_from_the_learned_potential": {"lattice_angstrom": [[8.029, 0.0, 0.0], [0.0, 12.044, 0.0], [3.662, 1.791, 39.385]], "species": ["Be", "Be", "Be", "Be", "Be", "Be", "Be", "Be", "Be", "Be", "Be", "Be", "Be", "Be", "Be", "Be", "Be", "Be", "Be", "Be", "Be", "Be", "Be", "Be", "Be", "Be", "Be", "Be", "Be", "Be", "Be", "Be", "Be", "Be", "Be", "Be", "Be", "Be", "Be", "Be", "Be", "Be", "Be", "Be", "Ga", "Ga", "Ga", "Ga", "Ga", "Ga", "As", "As", "As", "As", "As", "As", "Al", "Al", "Al", "Al", "Al", "Al", "As", "As", "As", "As", "As", "As", "Ga", "Ga", "Ga", "Ga", "Ga", "Ga", "As", "As", "As", "As", "As", "As", "Al", "Al", "Al", "Al", "Al", "Al", "As", "As", "As", "As", "As", "As", "Ga", "Ga", "Ga", "Ga", "Ga", "Ga", "As", "As", "As", "As", "As", "As", "Al", "Al", "Al", "Al", "Al", "Al", "As", "As", "As", "As", "As", "As", "Ga", "Ga", "Ga", "Ga", "Ga", "Ga", "As", "As", "As", "As", "As", "As", "Al", "Al", "Al", "Al", "Al", "Al", "As", "As", "As", "As", "As", "As", "Ga", "Ga", "Ga", "Ga", "Ga", "Ga", "Be", "Be", "Be", "Be", "Be", "Be", "Be", "Be", "Be", "Be", "Be", "Be", "Be", "Be", "Be", "Be", "Be", "Be", "Be", "Be", "Be", "Be", "Be", "Be", "Be", "Be", "Be", "Be", "Be", "Be", "Be", "Be", "Be", "Be", "Be", "Be", "Be", "Be", "Be", "Be", "Be", "Be", "Be", "Be", "Be", "Be", "Be", "Be", "Be", "Be", "Be", "Be", "Be", "Be", "Be", "Be", "Be", "Be", "Be", "Be", "Be", "Be", "Be", "Be", "Be", "Be", "Be", "Be", "Be", "Be", "Be", "Be", "Be", "Be", "Be", "Be", "Be", "Be", "Be", "Be", "Be", "Be", "Be", "Be", "Be", "Be", "Be", "Be", "Be", "Be", "Be", "Be", "Be", "Be", "Be", "Be", "Be", "Be", "Be", "Be", "Be", "Be", "Be", "Be", "Be", "Be", "Be", "Be", "Be", "Be", "Be", "Be", "Be", "Be", "Be", "Be", "Be", "Be", "Be", "Be", "Be", "Be", "Be", "Be", "Be", "Be", "Be", "Be", "Be", "Be", "Be", "Be"], "cartesian_positions_angstrom": [[5.991, 3.171, -16.676], [0.149, 3.724, -16.659], [6.71, 11.372, -16.658], [3.066, 6.451, -16.66], [5.267, 7.009, -16.655], [2.333, 10.29, -16.652], [0.881, 11.94, -16.654], [4.534, 4.828, -16.653], [7.449, 7.546, -16.647], [1.627, 8.095, -16.649], [3.804, 8.657, -16.648], [3.067, 0.441, -16.646], [1.602, 2.084, -16.646], [2.349, 4.264, -16.647], [7.448, 1.549, -16.645], [5.257, 0.984, -16.643], [3.789, 2.62, -16.643], [6.725, 5.371, -16.641], [0.878, 5.92, -16.635], [4.517, 10.838, -16.632], [0.144, 9.756, -16.632], [5.996, 9.19, -16.626], [7.632, 0.248, -14.916], [4.752, 3.536, -14.908], [0.394, 8.48, -14.905], [4.013, 7.344, -14.902], [6.917, 4.06, -14.889], [1.112, 4.64, -14.874], [5.462, 11.748, -14.866], [3.256, 11.193, -14.851], [2.56, 9.007, -14.832], [6.196, 1.9, -14.833], [1.816, 0.816, -14.832], [3.285, 5.178, -14.833], [1.832, 6.819, -14.823], [6.209, 7.901, -14.814], [2.555, 2.983, -14.818], [5.476, 5.73, -14.817], [1.084, 10.659, -14.808], [4.01, 1.351, -14.797], [0.356, 2.44, -14.77], [4.748, 9.57, -14.766], [6.94, 10.099, -14.761], [7.669, 6.248, -14.721], [8.022, 4.094, -12.831], [3.976, 3.994, -12.816], [4.209, 11.951, -12.816], [0.232, 12.033, -12.806], [7.844, 7.921, -12.798], [3.879, 8.195, -12.802], [6.005, 4.021, -11.384], [6.196, 12.036, -11.372], [1.875, 8.049, -11.369], [1.986, 4.034, -11.362], [2.186, 12.036, -11.344], [5.886, 8.042, -11.33], [6.066, 2.01, -9.946], [2.049, 2.019, -9.922], [1.976, 6.048, -9.924], [5.963, 6.014, -9.921], [6.046, 10.052, -9.909], [2.005, 10.035, -9.907], [4.056, 2.015, -8.537], [7.992, 6.027, -8.54], [0.031, 2.009, -8.535], [4.024, 10.039, -8.527], [3.976, 6.023, -8.515], [0.009, 10.042, -8.505], [0.003, 4.02, -7.099], [4.019, 0.007, -7.096], [0.0, 8.025, -7.086], [4.016, 4.014, -7.086], [4.018, 8.035, -7.086], [0.005, 0.011, -7.082], [6.023, 0.002, -5.672], [6.028, 4.015, -5.674], [6.024, 8.029, -5.669], [2.015, 0.002, -5.671], [2.007, 4.013, -5.673], [2.009, 8.028, -5.67], [6.022, 10.037, -4.256], [6.022, 2.007, -4.256], [6.022, 6.022, -4.256], [2.007, 10.037, -4.256], [2.007, 2.007, -4.256], [2.007, 6.022, -4.256], [0.0, 10.037, -2.844], [0.0, 2.007, -2.844], [0.0, 6.022, -2.844], [4.015, 10.037, -2.844], [4.015, 2.007, -2.844], [4.015, 6.022, -2.844], [0.0, 0.0, -1.422], [8.029, 4.015, -1.422], [8.029, 8.029, -1.422], [4.015, 12.044, -1.422], [4.015, 4.015, -1.422], [4.015, 8.029, -1.422], [6.022, 0.0, 0.0], [6.022, 4.015, 0.0], [6.022, 8.029, 0.0], [2.007, 0.0, 0.0], [2.007, 4.015, 0.0], [2.007, 8.029, 0.0], [6.022, 10.037, 1.411], [6.022, 2.007, 1.411], [6.022, 6.022, 1.411], [2.007, 10.037, 1.411], [2.007, 2.007, 1.411], [2.007, 6.022, 1.411], [0.0, 10.037, 2.822], [0.0, 2.007, 2.822], [0.0, 6.022, 2.822], [4.015, 10.037, 2.822], [4.015, 2.007, 2.822], [4.015, 6.022, 2.822], [0.0, 0.0, 4.245], [8.029, 4.015, 4.245], [8.029, 8.029, 4.245], [4.015, 12.044, 4.245], [4.015, 4.015, 4.245], [4.015, 8.029, 4.245], [6.022, -0.006, 5.691], [6.025, 4.019, 5.682], [6.021, 8.019, 5.681], [2.008, -0.001, 5.675], [2.007, 4.0, 5.682], [2.007, 8.033, 5.683], [1.998, 6.015, 7.061], [2.006, 10.048, 7.077], [6.034, 2.015, 7.075], [6.007, 10.018, 7.079], [2.007, 1.992, 7.084], [6.017, 6.021, 7.09], [4.022, 2.152, 8.509], [8.027, 9.875, 8.509], [3.992, 6.155, 8.509], [8.035, 5.872, 8.517], [4.007, 10.18, 8.524], [8.032, 1.844, 8.526], [3.945, 4.183, 9.961], [3.909, 8.192, 9.957], [0.048, 3.829, 9.958], [0.104, 7.848, 9.967], [7.953, 11.831, 9.972], [4.141, 0.196, 9.973], [6.005, 0.036, 11.838], [2.344, 7.16, 11.894], [1.62, 4.955, 11.894], [2.369, 1.117, 11.934], [1.609, 11.001, 11.94], [6.725, 8.244, 11.95], [5.285, 3.877, 11.963], [5.27, 9.876, 11.97], [6.726, 2.241, 11.972], [6.0, 6.058, 11.974], [4.56, 1.682, 11.986], [0.894, 8.823, 11.992], [7.444, 10.444, 11.997], [3.078, 9.341, 11.996], [3.815, 5.505, 11.999], [3.075, 3.299, 11.998], [0.9, 2.78, 11.999], [0.163, 6.615, 12.017], [0.183, 0.62, 12.05], [7.459, 4.429, 12.048], [4.553, 7.688, 12.057], [3.794, 11.494, 12.064], [1.83, 3.7, 13.773], [6.201, 10.81, 13.78], [1.101, 7.531, 13.784], [2.554, 5.873, 13.781], [6.928, 0.946, 13.786], [2.55, 11.9, 13.789], [3.294, 2.031, 13.789], [6.939, 6.971, 13.791], [5.481, 2.595, 13.795], [7.662, 9.159, 13.796], [5.487, 8.615, 13.798], [3.282, 8.062, 13.798], [1.825, 9.712, 13.797], [4.756, 0.405, 13.799], [6.205, 4.779, 13.8], [0.363, 11.35, 13.803], [4.022, 10.234, 13.804], [7.671, 3.131, 13.802], [0.379, 5.33, 13.802], [4.748, 6.408, 13.805], [4.02, 4.234, 13.806], [1.112, 1.499, 13.808], [6.012, 6.067, 15.593], [3.82, 5.517, 15.592], [1.632, 4.97, 15.58], [7.471, 4.424, 15.594], [6.741, 8.254, 15.588], [4.55, 7.708, 15.595], [2.359, 7.16, 15.58], [0.17, 6.615, 15.59], [5.282, 9.897, 15.59], [3.091, 9.349, 15.592], [0.899, 8.804, 15.587], [6.01, 0.044, 15.577], [3.82, 11.539, 15.595], [1.628, 10.994, 15.589], [7.469, 10.446, 15.591], [6.742, 2.234, 15.592], [4.552, 1.686, 15.589], [2.364, 1.136, 15.589], [0.171, 0.592, 15.594], [5.28, 3.876, 15.591], [3.09, 3.327, 15.588], [0.902, 2.782, 15.589], [4.743, 6.419, 17.375], [2.553, 5.872, 17.368], [0.363, 5.325, 17.372], [6.204, 4.776, 17.374], [5.473, 8.609, 17.375], [3.284, 8.061, 17.375], [1.094, 7.515, 17.371], [6.933, 6.967, 17.374], [4.013, 10.251, 17.375], [1.823, 9.704, 17.373], [7.664, 9.158, 17.372], [4.743, 0.397, 17.374], [2.554, 11.893, 17.375], [0.364, 11.347, 17.378], [6.203, 10.8, 17.372], [5.472, 2.587, 17.374], [3.284, 2.039, 17.372], [1.093, 1.491, 17.375], [6.933, 0.944, 17.372], [4.013, 4.23, 17.376], [1.823, 3.682, 17.37], [7.663, 3.134, 17.376], [6.007, 6.064, 19.157], [3.817, 5.516, 19.156], [1.628, 4.97, 19.151], [7.467, 4.421, 19.159], [6.739, 8.254, 19.156], [4.547, 7.707, 19.16], [2.359, 7.16, 19.157], [0.169, 6.612, 19.155], [5.278, 9.897, 19.157], [3.089, 9.349, 19.159], [0.898, 8.803, 19.156], [6.007, 0.043, 19.157], [3.817, 11.538, 19.162], [1.628, 10.992, 19.161], [7.468, 10.444, 19.159], [6.736, 2.231, 19.159], [4.546, 1.684, 19.156], [2.358, 1.137, 19.157], [0.166, 0.589, 19.162], [5.276, 3.874, 19.158], [3.087, 3.326, 19.158], [0.896, 2.778, 19.156], [4.741, 6.419, 20.939], [2.55, 5.871, 20.934], [0.358, 5.322, 20.937], [6.197, 4.772, 20.941], [5.47, 8.606, 20.939], [3.283, 8.061, 20.953], [1.091, 7.513, 20.938], [6.931, 6.962, 20.939], [4.012, 10.251, 20.942], [1.823, 9.703, 20.943], [7.661, 9.154, 20.938], [4.738, 0.397, 20.944], [2.552, 11.889, 20.948], [0.363, 11.347, 20.954], [6.202, 10.796, 20.94], [5.467, 2.586, 20.941], [3.278, 2.038, 20.94], [1.087, 1.49, 20.942], [6.929, 0.943, 20.945], [4.007, 4.23, 20.946], [1.816, 3.677, 20.934], [7.659, 3.132, 20.947]]}, "structure_relaxed_in_r2scan": {"lattice_angstrom": [[8.029, 0.0, 0.0], [0.0, 12.044, 0.0], [3.656, 1.796, 39.395]], "species": ["Be", "Be", "Be", "Be", "Be", "Be", "Be", "Be", "Be", "Be", "Be", "Be", "Be", "Be", "Be", "Be", "Be", "Be", "Be", "Be", "Be", "Be", "Be", "Be", "Be", "Be", "Be", "Be", "Be", "Be", "Be", "Be", "Be", "Be", "Be", "Be", "Be", "Be", "Be", "Be", "Be", "Be", "Be", "Be", "Ga", "Ga", "Ga", "Ga", "Ga", "Ga", "As", "As", "As", "As", "As", "As", "Al", "Al", "Al", "Al", "Al", "Al", "As", "As", "As", "As", "As", "As", "Ga", "Ga", "Ga", "Ga", "Ga", "Ga", "As", "As", "As", "As", "As", "As", "Al", "Al", "Al", "Al", "Al", "Al", "As", "As", "As", "As", "As", "As", "Ga", "Ga", "Ga", "Ga", "Ga", "Ga", "As", "As", "As", "As", "As", "As", "Al", "Al", "Al", "Al", "Al", "Al", "As", "As", "As", "As", "As", "As", "Ga", "Ga", "Ga", "Ga", "Ga", "Ga", "As", "As", "As", "As", "As", "As", "Al", "Al", "Al", "Al", "Al", "Al", "As", "As", "As", "As", "As", "As", "Ga", "Ga", "Ga", "Ga", "Ga", "Ga", "Be", "Be", "Be", "Be", "Be", "Be", "Be", "Be", "Be", "Be", "Be", "Be", "Be", "Be", "Be", "Be", "Be", "Be", "Be", "Be", "Be", "Be", "Be", "Be", "Be", "Be", "Be", "Be", "Be", "Be", "Be", "Be", "Be", "Be", "Be", "Be", "Be", "Be", "Be", "Be", "Be", "Be", "Be", "Be", "Be", "Be", "Be", "Be", "Be", "Be", "Be", "Be", "Be", "Be", "Be", "Be", "Be", "Be", "Be", "Be", "Be", "Be", "Be", "Be", "Be", "Be", "Be", "Be", "Be", "Be", "Be", "Be", "Be", "Be", "Be", "Be", "Be", "Be", "Be", "Be", "Be", "Be", "Be", "Be", "Be", "Be", "Be", "Be", "Be", "Be", "Be", "Be", "Be", "Be", "Be", "Be", "Be", "Be", "Be", "Be", "Be", "Be", "Be", "Be", "Be", "Be", "Be", "Be", "Be", "Be", "Be", "Be", "Be", "Be", "Be", "Be", "Be", "Be", "Be", "Be", "Be", "Be", "Be", "Be", "Be", "Be", "Be", "Be", "Be", "Be", "Be", "Be"], "cartesian_positions_angstrom": [[6.001, 3.167, -16.68], [0.162, 3.724, -16.659], [6.718, 11.367, -16.667], [3.071, 6.452, -16.66], [5.277, 7.01, -16.66], [2.342, 10.287, -16.662], [0.897, 11.937, -16.659], [4.544, 4.828, -16.656], [7.455, 7.548, -16.652], [1.635, 8.095, -16.666], [3.812, 8.664, -16.65], [3.082, 0.44, -16.648], [1.614, 2.081, -16.643], [2.361, 4.261, -16.654], [7.46, 1.55, -16.648], [5.269, 0.981, -16.649], [3.799, 2.623, -16.65], [6.737, 5.37, -16.642], [0.886, 5.919, -16.638], [4.528, 10.84, -16.646], [0.151, 9.759, -16.645], [6.006, 9.19, -16.638], [7.635, 0.238, -14.944], [4.754, 3.524, -14.914], [0.392, 8.472, -14.927], [4.014, 7.336, -14.914], [6.91, 4.052, -14.909], [1.114, 4.633, -14.884], [5.467, 11.733, -14.874], [3.255, 11.175, -14.871], [2.546, 8.999, -14.849], [6.195, 1.885, -14.836], [1.818, 0.794, -14.846], [3.28, 5.172, -14.839], [1.825, 6.818, -14.833], [6.198, 7.894, -14.849], [2.547, 2.977, -14.831], [5.472, 5.72, -14.826], [1.086, 10.645, -14.815], [4.014, 1.349, -14.804], [0.356, 2.419, -14.76], [4.753, 9.563, -14.784], [6.936, 10.086, -14.776], [7.669, 6.239, -14.738], [8.007, 4.08, -12.846], [3.963, 3.989, -12.83], [4.146, 12.002, -12.83], [0.155, 12.065, -12.824], [7.883, 7.98, -12.823], [3.9, 8.129, -12.817], [5.994, 4.019, -11.373], [6.14, 12.042, -11.356], [1.899, 8.044, -11.354], [1.975, 4.026, -11.354], [2.128, 12.039, -11.342], [5.913, 8.037, -11.333], [6.047, 2.012, -9.937], [2.031, 2.013, -9.925], [1.982, 6.036, -9.925], [5.977, 6.016, -9.925], [6.033, 10.047, -9.915], [2.0, 10.035, -9.913], [4.038, 2.015, -8.514], [8.0, 6.025, -8.518], [0.018, 2.01, -8.513], [4.016, 10.04, -8.509], [3.984, 6.025, -8.502], [0.002, 10.04, -8.494], [-0.0, 4.019, -7.096], [4.015, 0.005, -7.094], [-0.004, 8.026, -7.088], [4.014, 4.016, -7.087], [4.015, 8.034, -7.087], [0.0, 0.007, -7.085], [6.021, 0.002, -5.669], [6.024, 4.015, -5.67], [6.02, 8.029, -5.666], [2.01, 0.002, -5.67], [2.005, 4.015, -5.67], [2.005, 8.029, -5.67], [6.022, 10.037, -4.256], [6.022, 2.007, -4.256], [6.022, 6.022, -4.256], [2.007, 10.037, -4.256], [2.007, 2.007, -4.256], [2.007, 6.022, -4.256], [0.0, 10.037, -2.844], [0.0, 2.007, -2.844], [0.0, 6.022, -2.844], [4.015, 10.037, -2.844], [4.015, 2.007, -2.844], [4.015, 6.022, -2.844], [0.0, 0.0, -1.422], [8.029, 4.015, -1.422], [8.029, 8.029, -1.422], [4.015, 12.044, -1.422], [4.015, 4.015, -1.422], [4.015, 8.029, -1.422], [6.022, 0.0, 0.0], [6.022, 4.015, 0.0], [6.022, 8.029, 0.0], [2.007, 0.0, 0.0], [2.007, 4.015, 0.0], [2.007, 8.029, 0.0], [6.022, 10.037, 1.411], [6.022, 2.007, 1.411], [6.022, 6.022, 1.411], [2.007, 10.037, 1.411], [2.007, 2.007, 1.411], [2.007, 6.022, 1.411], [0.0, 10.037, 2.822], [0.0, 2.007, 2.822], [0.0, 6.022, 2.822], [4.015, 10.037, 2.822], [4.015, 2.007, 2.822], [4.015, 6.022, 2.822], [0.0, 0.0, 4.245], [8.029, 4.015, 4.245], [8.029, 8.029, 4.245], [4.015, 12.044, 4.245], [4.015, 4.015, 4.245], [4.015, 8.029, 4.245], [6.022, -0.002, 5.67], [6.024, 4.022, 5.664], [6.02, 8.025, 5.662], [2.007, 0.001, 5.66], [2.007, 4.006, 5.667], [2.007, 8.039, 5.667], [2.004, 6.022, 7.069], [2.009, 10.051, 7.088], [6.031, 2.018, 7.078], [6.016, 10.025, 7.083], [2.005, 1.996, 7.089], [6.022, 6.025, 7.088], [4.021, 2.128, 8.503], [8.027, 9.918, 8.508], [4.004, 6.135, 8.504], [8.037, 5.914, 8.507], [4.014, 10.163, 8.516], [8.029, 1.883, 8.519], [3.977, 4.155, 9.976], [3.958, 8.171, 9.971], [0.053, 3.877, 9.971], [0.082, 7.892, 9.984], [7.919, 11.882, 9.996], [4.142, 0.166, 9.99], [6.013, 0.032, 11.838], [2.347, 7.157, 11.905], [1.63, 4.958, 11.903], [2.372, 1.125, 11.925], [1.624, 10.998, 11.928], [6.726, 8.243, 11.954], [5.3, 3.875, 11.957], [5.269, 9.882, 11.968], [6.742, 2.239, 11.968], [6.008, 6.06, 11.97], [4.563, 1.691, 11.994], [0.905, 8.825, 12.006], [7.458, 10.435, 12.002], [3.082, 9.352, 11.994], [3.825, 5.522, 12.009], [3.076, 3.296, 12.007], [0.916, 2.776, 11.998], [0.17, 6.604, 12.024], [0.195, 0.62, 12.076], [7.463, 4.433, 12.063], [4.563, 7.685, 12.066], [3.797, 11.492, 12.078], [1.823, 3.696, 13.773], [6.196, 10.807, 13.767], [1.096, 7.524, 13.784], [2.55, 5.87, 13.774], [6.921, 0.941, 13.775], [2.537, 11.898, 13.784], [3.293, 2.026, 13.788], [6.932, 6.966, 13.788], [5.473, 2.589, 13.787], [7.66, 9.154, 13.794], [5.481, 8.618, 13.793], [3.27, 8.06, 13.792], [1.823, 9.711, 13.795], [4.747, 0.407, 13.793], [6.197, 4.778, 13.791], [0.359, 11.339, 13.803], [4.018, 10.228, 13.805], [7.666, 3.122, 13.8], [0.375, 5.326, 13.804], [4.744, 6.401, 13.806], [4.013, 4.232, 13.801], [1.108, 1.499, 13.812], [6.007, 6.061, 15.584], [3.818, 5.518, 15.584], [1.632, 4.968, 15.574], [7.47, 4.422, 15.587], [6.739, 8.25, 15.579], [4.549, 7.702, 15.586], [2.356, 7.15, 15.575], [0.166, 6.606, 15.585], [5.278, 9.895, 15.583], [3.088, 9.35, 15.584], [0.9, 8.803, 15.581], [6.01, 0.037, 15.566], [3.816, 11.532, 15.588], [1.626, 10.986, 15.579], [7.462, 10.437, 15.583], [6.735, 2.226, 15.58], [4.55, 1.686, 15.584], [2.363, 1.136, 15.579], [0.17, 0.592, 15.588], [5.281, 3.87, 15.579], [3.087, 3.317, 15.581], [0.899, 2.775, 15.584], [4.743, 6.42, 17.375], [2.553, 5.873, 17.368], [0.365, 5.328, 17.374], [6.202, 4.78, 17.371], [5.472, 8.612, 17.371], [3.281, 8.063, 17.374], [1.092, 7.516, 17.37], [6.932, 6.964, 17.373], [4.013, 10.252, 17.373], [1.822, 9.707, 17.374], [7.664, 9.16, 17.373], [4.742, 0.402, 17.37], [2.55, 11.894, 17.37], [0.362, 11.346, 17.377], [6.201, 10.798, 17.368], [5.472, 2.588, 17.374], [3.284, 2.039, 17.371], [1.093, 1.495, 17.376], [6.933, 0.948, 17.368], [4.013, 4.233, 17.375], [1.822, 3.683, 17.367], [7.662, 3.132, 17.375], [6.009, 6.062, 19.161], [3.82, 5.518, 19.161], [1.63, 4.967, 19.154], [7.468, 4.422, 19.163], [6.738, 8.252, 19.159], [4.55, 7.706, 19.164], [2.358, 7.156, 19.16], [0.17, 6.61, 19.161], [5.279, 9.895, 19.158], [3.089, 9.351, 19.163], [0.9, 8.802, 19.159], [6.008, 0.04, 19.154], [3.818, 11.537, 19.164], [1.629, 10.99, 19.161], [7.468, 10.443, 19.163], [6.738, 2.23, 19.162], [4.548, 1.685, 19.162], [2.359, 1.135, 19.158], [0.169, 0.591, 19.165], [5.28, 3.873, 19.161], [3.088, 3.324, 19.162], [0.899, 2.778, 19.16], [4.747, 6.426, 20.95], [2.554, 5.874, 20.944], [0.364, 5.328, 20.95], [6.2, 4.777, 20.95], [5.472, 8.611, 20.948], [3.286, 8.061, 20.961], [1.096, 7.52, 20.95], [6.935, 6.965, 20.95], [4.018, 10.256, 20.952], [1.822, 9.708, 20.95], [7.664, 9.159, 20.952], [4.743, 0.401, 20.952], [2.552, 11.89, 20.951], [0.368, 11.351, 20.96], [6.202, 10.801, 20.946], [5.472, 2.593, 20.952], [3.282, 2.04, 20.95], [1.092, 1.495, 20.949], [6.931, 0.945, 20.949], [4.014, 4.233, 20.96], [1.822, 3.682, 20.946], [7.665, 3.134, 20.958]]}}], "notes_on_the_results": {"notes": ["in cell 1 the two interfaces together are rich in the semiconductor's anions, as the search could choose among a face's endings and add atoms; a real contact with fewer to draw on could have another barrier", "the search could add or remove atoms at the chemical potentials given, as if from a reservoir, and the interface energy includes what that gained; had the two crystals been their only source, with pure elements left over or the alloy's proportions shifted, the same cells would give 1.81 J/m², or less if those elements reacted in turn", "along (001) this ordered alloy is a stack of pure planes, and the search tried only three of each face's four endings, so which parent compound's layer meets the contact, and a surplus of up to a plane, may come from that limit or from only a slight preference"]}, "run_times": ["structure search with the learned potential PET-MAD, 3 runs (182 to 278 atoms): 998 to 1,719 s each on 16 vCPUs (AMD EPYC).", "r²SCAN relaxation in our DFT code, 3 runs (182 to 278 atoms): 103 to 625 s each on 16 vCPUs (AMD EPYC, Intel Xeon).", "r²SCAN single point in our DFT code (182 atoms): 900 s on 16 vCPUs (AMD EPYC).", "r²SCAN single point in our DFT code (203 atoms): 238 s on 16 vCPUs (Intel Xeon).", "r²SCAN single point in our DFT code (278 atoms): 99 s on 60 vCPUs (AMD EPYC)."]}